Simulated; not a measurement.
{"formula": "Ca4Ir2Zn3", "space_group": "C2/m", "property": "plasma frequency and Fermi velocity", "method": {"name": "r²SCAN", "program": "The DFT code and BoltzTraP2 26.3.1", "known_error": "In our tests on 28 metals, its plasma frequencies missed the measured ones by 13% in the median and were mostly too high, most of all in the magnets Fe and FeSn, at 1.7 and 2.6 times the measured."}, "notes": ["BoltzTraP2 interpolated the bands from 6132 irreducible k-points. The sums over the Fermi surface are at 300 K, without spin–orbit coupling. The plasma frequency is Drude's, unscreened. All electrons are taken to have one mean free path λ, which isn't calculated. Correlations that make electrons heavier are left out."], "structure": {"cell": {"a": 15.587, "b": 4.061, "c": 7.002, "beta": 108.92}, "sites": [["Ca", "4i", 0.2288, 0, 0.1786], ["Ca", "4i", 0.4258, 0, 0.6354], ["Ir", "4i", 0.4054, 0, 0.0546], ["Zn", "2a", 0, 0, 0], ["Zn", "4i", 0.0978, 0, 0.7358]], "relaxed_in": "r²SCAN", "starting_structure": "a calculated one from the Alexandria database"}, "values": {"plasma_frequency_eV": 3.23, "rms_fermi_velocity_1e5_m_per_s": 4.52, "resistivity_times_mean_free_path_1e-16_ohm_m2": 22.6, "lowest_plasma_frequency_eV": 2.58, "highest_plasma_frequency_eV": 3.76, "resistivity_times_mean_free_path_along_best_axis_1e-16_ohm_m2": 17.8, "resistivity_times_mean_free_path_along_worst_axis_1e-16_ohm_m2": 33.2}, "ground_state": {"method": "r²SCAN", "program": "dft", "energy_above_hull_meV_per_atom": 50, "magnetic_order": "none"}, "notes_on_the_results": {"notes": ["The plasma frequency is 3.76 eV along b, 3.24 at 8° from the normal to the ab plane and 2.58 at 8° from a, with a root mean square of 3.23. On their own k-mesh, these sums have 0.46 states per eV and atom at the Fermi level.", "The resistivity times λ is 17.8 × 10⁻¹⁶ Ω m² along b, 21.5 at 7° from the normal to the ab plane and 33.2 at 7° from a, with a harmonic mean of 22.6."]}, "run_times": {"this_property": ["r²SCAN single point with band energies, 12 runs (9 atoms, 225 k-points): from 13 s (bands at 282 k-points) to 55 s (bands at 2,044 k-points) on 16 vCPUs (AMD EPYC), summing to 5.2 min.", "BoltzTraP2, band interpolation and Boltzmann transport, 4 runs (9 atoms, 5 bands): from 3 s (112 irreducible k-points) to 19 s (2,130 irreducible k-points) on 4 vCPUs (AMD EPYC), summing to 30 s.", "BoltzTraP2, band interpolation and Boltzmann transport (9 atoms, 5 bands, 6,132 irreducible k-points): 1.7 min on 32 vCPUs (AMD EPYC).", "Together these used 2.3 vCPU-hours."]}}